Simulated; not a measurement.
{"formula": "Rb2BaAcF8", "space_group": "I-4m2", "property": "magnetic ground state among collinear orders", "method": {"name": "r²SCAN", "program": "dft", "known_error": "On oxides and halides that come out as metals without a U in our tests, it told rightly whether a magnet has a net moment or is an antiferromagnet in 25 of 44, and gave moments to 32 of 38 that have no magnetic order."}, "notes": ["The moments are spins alone, and a site's is that within a sphere whose radius is about 0.4 of its atom's shortest bond.", "The values with spin–orbit coupling rest on a further run, with no atom moved and the spins started along c. All the others leave it out.", "r²SCAN can give a metal moments that are too large, or that the real one lacks, and can choose the wrong order."], "caution": "Some of these results are doubtful; see the notes after them.", "structure": {"cell": {"a": 6.304, "c": 12.417}, "sites": [["Rb", "2a", 0, 0, 0], ["Rb", "2c", 0, 0.5, 0.25], ["Ba", "2b", 0, 0, 0.5], ["Ac", "2d", 0, 0.5, 0.75], ["F", "16j", 0.2147, 0.2606, 0.6301]], "relaxed_in": "r²SCAN", "starting_structure": "a calculated one from the Alexandria database"}, "values": {"magnetic_order": "ferromagnetic", "kind_of_order_is_decided_in_this_method": false, "net_moment_μB_per_formula_unit": 1.0, "magnetisation_T": 0.047, "site_moments_μB": {"F": 0.13}, "spin_polarisation_at_fermi_level_percent": -100, "whole_band_gap_of_the_insulating_spin_eV": 7.6, "with_spin_orbit": {"net_spin_moment_μB_per_formula_unit": 0.95}, "without_it_on_the_same_k_points": {"net_spin_moment_μB_per_formula_unit": 1.0}, "list_of_orders": [{"order": "parallel spins", "energy_meV_per_magnetic_atom": 0}, {"order": "no moments", "energy_meV_per_magnetic_atom": 11.2}]}, "ground_state": {"method": "r²SCAN", "program": "dft", "energy_above_hull_meV_per_atom": 81}, "notes_on_the_results": {"notes": ["By their coarse meshes of k-points, the list's energies can be several meV off.", "The polarisation is averaged over about 0.1 eV, and is negative since it favours the minority spin.", "The magnetic order is undecided, since a rougher run with opposed spins, which are slight within the atomic spheres, ended near or below parallel spins and wasn't followed up. The values are for the lowest of the other states.", "No state is clearly lower than this one, of those found from seven collinear starts. The list's distances and energies, per F, are from rougher runs with fewer k-points, on the structure relaxed from parallel spins. With the two compared states relaxed and with the full k-points, the best other state lies 10.5 meV per F higher. One rougher run, whose opposed spins are slight within the atomic spheres, ended 1.5 meV per F above parallel spins, and isn't counted among the other states. So parallel spins may lead by less or not at all.", "The ground state's Fermi level lies less than 0.1 eV below a gap of about 7.3 eV, with 1 hole between them for every 12 atoms. It is a half-metal, with its gap in the majority spin. The crystal's carriers and moments are those of holes in its anions' p bands. A functional without exact exchange spreads such holes too far, and so can a hybrid on the same symmetric structure. A real crystal would probably trap them, on single anions or in bonds between two, and not be a magnetic metal.", "Spin–orbit coupling takes the ground state's density of states at the Fermi level from 1.17 to 0.94 per eV per atom. So large a change may come from a sharp peak, and is then unreliable."]}}